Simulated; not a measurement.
{"subject": "Diffusion of one Mo adatom on one layer of pseudomorphic Cu on Mo(110)", "series": ["Adatoms on one layer of pseudomorphic Cu on Mo(110), in which the adatom changes", "Mo adatoms on Mo(110), with a pseudomorphic cap beneath them, in which the cap changes"], "substrate": "The cell has Cu₁₆Mo₄₈ and one adatom, in 10.89 × 10.89 Å at 109°, and is 22.2 Å high. It was cut from the bcc crystal (a = 3.143 Å in r²SCAN+rVV10), with close-packed rows along x, and its lowest 32 atoms are held. The added element's arrangement is a chosen model, begun on the sites that continue the metal's own stacking, and wasn't compared with others, such as mixed, clustered or misfitted ones. The clean slab was relaxed in each semilocal method, also from one random shake, which found nothing lower by over 0.02 eV. No other reconstruction was tried, whatever the real face does.", "method": {"r²SCAN+rVV10": "Plane-wave PAW in the DFT code, with a cutoff of 450 eV (the middle of a smooth one), 3 × 3 k-points centred on Γ, Gaussian smearing of 0.15 eV extrapolated to zero, and a dipole correction. Spin is collinear, with a free moment. Each site and saddle is converged to 0.03 eV/Å on DFT's own forces, and each saddle's DFT curvature along its path is negative or nearly zero, unless a doubt says otherwise. Forces had an SCF tolerance of 1e-6 eV an atom, which is looser than the default. Each energy had the default, and the program's search for lower electronic states.", "PBEsol": "Converged in the same way at its own lattice constant (-0.4%), with a cutoff of 420 eV. Its points began at r²SCAN+rVV10's, and it had no search of its own for other sites or paths.", "RPBE": "Converged in the same way at its own lattice constant (+1.0%), with a cutoff of 420 eV. Its points began at r²SCAN+rVV10's, and it had no search of its own for other sites or paths.", "search": "The learned potential PET-MAD-S v1.6.0 and then PET-OMat-S v1.0.0, corrected to this case's 6 r²SCAN+rVV10 points, proposed the structures. From 6 unlike places it found 0 sites and traced 0 paths between sites. Exchange with the surface's atoms isn't covered. Every energy here is DFT's, but which sites a saddle joins, and the stability of each point in other directions, rest on that corrected potential.", "left_out": "The energies have no zero-point or thermal part, and no spin–orbit coupling. The cell is neutral, and the surface has no defects but those named."}, "known_errors": ["No measurement on a strained, capped, alloyed or partly covered metal was compared. Against 87 measured barriers on flat faces, mostly of metals, r²SCAN+rVV10's median error is 26% (0.08 eV), more often too high than too low, which misses our mark of 20%. Between cases that share an adatom or a substrate and differ by over 0.1 eV, it has the right order in 169 of 186 pairs, with a mean error of 47% of the mean difference. The measurements have errors too, and those of different laboratories sometimes differ severalfold. On the 67 that all three have, the median errors are 25% in r²SCAN+rVV10, 26% in PBEsol and 19% in RPBE.", "Against 26 measured adsorption energies of metal atoms, nearly all on metals, r²SCAN+rVV10's median error is 26% (0.53 eV; always guessing the measured median gives 15%), and it binds too strongly in 21. That misses our mark of 10%.", "A harder search from other starts, begun on another potential, was made for 24 random cases of this sort. It changed none of 31 barriers by over 0.03 eV, and 2 more had a value in only one of the searches. Rearranged structures are only met by chance, and it met one over 0.1 eV below the usual search's lowest in 1 of those cases. In one its lowest site was 1.6 eV (20%) higher.", "In 15 random cases on flat metals, two more layers with a finer k-mesh and more vacuum changed barriers by a mean of 0.01 eV (2% of their mean size) and at most 0.03 eV, and adsorption energies by a mean of 0.04 eV (1% or less of their mean size) and at most 0.14 eV. In 1 case the larger cell gave no barrier. In one more the two cells' lowest sites were unlike structures, 2.8 eV apart.", "In 11 random cases on flat metals, a wider cell changed barriers by a mean of 0.01 eV (3% of their mean size) and at most 0.07 eV, and adsorption energies by a mean of 0.04 eV (1% of their mean size) and at most 0.11 eV. In one more the two cells' lowest sites were unlike structures, 1.1 eV apart."], "meanings": "An adsorption energy is from the clean slab and the free atom, and is negative where the atom binds. A barrier for hopping is the highest saddle on the lowest route that was found from the adatom's lowest site to a copy of it, less that site's energy. A structure counts as rearranged, and not as a site, if an atom of the slab has left its place, or if the adatom lies over 2 Å below where it would touch the slab from above (by covalent radii).", "energies_eV": {"adsorption energy in the rearranged structure": {"r²SCAN+rVV10": -5.154, "PBEsol": -6.289, "RPBE": -4.884}}, "not_found": ["r²SCAN+rVV10 has no barrier for hopping in the easiest direction, as the starts that were followed sank or reacted on the learned potential. That is no proof that DFT has no site on the surface."], "agreement_between_methods": ["They agree on the sign of each energy that more than one of them gives."], "sites_and_saddles_in_r²SCAN+rVV10": {"rearranged structure": {"nearest_neighbours_A": "2 Mo at 2.50, 1 Cu at 2.64, 1 Mo at 2.70", "height_over_the_clean_slab's_outermost_atom_A": -0.02, "most_displaced_atom_of_the_slab": "Cu, by 2.92 Å, with its neighbours 2 Cu at 2.35, 1 Cu at 2.49, 1 Mo at 2.64 Å", "adatom's_Bader_charge_e": 0.2, "adatom's_Hirshfeld_moment_muB": 0.0, "change_in_the_work_function_eV": 0.01, "atoms_around_the_adatom_A": "Mo 0.00 0.00 0.00; Mo 0.59 1.45 -1.95; Mo -1.17 -1.04 -1.95; Cu 1.75 -1.24 1.54; Mo 1.55 -1.10 -1.92; Cu 2.80 0.29 0.09; Cu 0.66 -2.74 0.09; Cu -1.13 2.61 0.02; Cu -2.84 0.20 0.02; Cu 1.62 2.67 0.05; Cu -1.98 -2.42 0.05; Mo -2.11 1.49 -2.02; Cu 3.39 -2.40 0.06; Mo -0.28 0.20 -4.17; Mo 3.35 1.48 -2.03; Mo -0.28 -3.65 -2.03"}}, "clean_surface": {"work_function_eV": {"r²SCAN+rVV10": 4.4, "PBEsol": 4.45, "RPBE": 4.14}, "top_layer's_d_band_centre_from_the_Fermi_level_eV": {"r²SCAN+rVV10": {"Cu": -2.47}}}, "free_atom": {"moment_muB": {"r²SCAN+rVV10": 6.0, "PBEsol": 6.0, "RPBE": 6.0}}, "run_times": ["r²SCAN+rVV10 relaxation of a bulk metal in the DFT code (1 atoms): 9 s on 8 vCPUs (AMD EPYC).", "r²SCAN+rVV10 relaxation of a clean slab (64 atoms): 375 s on 16 vCPUs (AMD EPYC).", "search for sites and paths on the learned potential PET-MAD-S v1.6.0 (65 atoms): 65 s on 8 vCPUs (Intel Xeon).", "r²SCAN+rVV10 single points that steer the search in the DFT code, 3 runs (65 atoms): 151 to 319 s each on 16 vCPUs (Intel Xeon).", "search for sites and paths on the learned potential PET-OMat-S v1.0.0, corrected to the DFT points so far, 3 runs (65 atoms): 33 to 80 s each on 8 vCPUs (Intel Xeon).", "r²SCAN+rVV10 points that settle a minimum, and its search for lower states, in the DFT code (65 atoms): 610 s on 16 vCPUs (Intel Xeon).", "r²SCAN+rVV10 single point of a clean slab, with the search for lower states, in the DFT code (64 atoms): 405 s on 16 vCPUs (AMD EPYC).", "r²SCAN+rVV10 states of a free atom in the DFT code (1 atoms): 25 s on 8 vCPUs (AMD EPYC).", "PBEsol relaxation of a bulk metal in the DFT code (1 atoms): 7 s on 8 vCPUs (AMD EPYC).", "PBEsol relaxation of a clean slab, 2 runs (64 atoms): 21 to 232 s each on 16 vCPUs (AMD EPYC).", "PBEsol single point of a clean slab, with the search for lower states, in the DFT code (64 atoms): 183 s on 16 vCPUs (AMD EPYC).", "PBEsol states of a free atom in the DFT code (1 atoms): 10 s on 8 vCPUs (AMD EPYC).", "PBEsol points that settle a minimum, and its search for lower states, in the DFT code (65 atoms): 910 s on 16 vCPUs (Intel Xeon).", "RPBE relaxation of a bulk metal in the DFT code (1 atoms): 7 s on 8 vCPUs (AMD EPYC).", "RPBE relaxation of a clean slab, 2 runs (64 atoms): 26 to 214 s each on 16 vCPUs (AMD EPYC).", "RPBE single point of a clean slab, with the search for lower states, in the DFT code (64 atoms): 200 s on 16 vCPUs (AMD EPYC).", "RPBE states of a free atom in the DFT code (1 atoms): 9 s on 8 vCPUs (AMD EPYC).", "RPBE points that settle a minimum, and its search for lower states, in the DFT code (65 atoms): 996 s on 16 vCPUs (Intel Xeon)."]}